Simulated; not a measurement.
{"formula": "BiTeSe3", "space_group": "P2_1/m", "property": "Seebeck coefficient against doping and temperature", "of": {"carriers": "holes"}, "method": {"name": "Boltzmann equation at a constant relaxation time, on HSE06's bands with spin–orbit coupling, as our own script fitted them to its levels and r²SCAN's", "program": "The DFT code and BoltzTraP2 26.3.1", "known_error": "In our tests on five undoped semimetals at 300 K, it had the wrong sign in two, and missed the measured coefficients by 8 to 79 μV/K, while it gave another, Fe₂VAl, a false gap of about 1 eV. In later tests with the DFT code on ScAs and WSi₂, whose bands overlap by over 1 eV, it had the right signs, and missed their small coefficients by up to 7 μV/K. Our only test on a doped crystal whose bands overlap by over 0.1 eV in r²SCAN was Cu₃SbSe₄, which is really a semiconductor, and there it missed measured coefficients by up to 370 μV/K. Our checks add no k-points between the lines that a note describes, so a value can occasionally be off by several times what they show, above all where many bands cross near an edge, as in a supercell."}, "notes": ["Each mass is that of one parabolic band with as many holes and the same conductivity or Seebeck coefficient. Those are of the holes alone, and count the undoped crystal's own among them. The Seebeck mass is null where no such band was found.", "The values without an axis are for grains of all orientations side by side. In so low a symmetry the axes are the conductivity's principal ones, which are found anew at each doping and temperature.", "While one sign of carrier conducts, the coefficient depends on how the relaxation time changes with energy, and not on its length. The second set of values has scattering in proportion to the density of states, which in doped crystals missed measurements by more, nearly always falling short, and sometimes had the wrong sign. Among undoped semimetals it had the measured sign in CoSi, NbP, NbAs, TaAs and ScAs, but on r²SCAN's bands not in Fe₂VAl.", "Doping only moves the Fermi level in the static crystal's bands, which is crude at 10²¹ per cm³. Phonon drag and polarons are left out, and whether the crystal can be so doped or so heated isn't calculated."], "caution": "Some of these results are doubtful; see the notes after them.", "structure": {"cell": {"a": 6.873, "b": 4.35, "c": 10.546, "beta": 99.24}, "sites": [["Bi", "2e", 0.2367, 0.25, 0.488], ["Te", "2e", 0.3842, 0.25, 0.8508], ["Se", "2e", 0.5661, 0.25, 0.3326], ["Se", "2e", 0.7227, 0.25, 0.9726], ["Se", "2e", 0.951, 0.25, 0.6608]], "relaxed_in": "r²SCAN+rVV10", "starting_structure": "a calculated one from the Alexandria database"}, "values": {"net_doping_per_cm3": [1e+18, 1e+19, 1e+20, 1e+21], "seebeck_coefficient_microvolt_per_K": {"300 K": [1, 1, 1, 5], "600 K": [1, 1, 1, 1], "900 K": [-2, -2, -2, -5]}, "seebeck_coefficient_with_scattering_by_density_of_states_microvolt_per_K": {"300 K": [14, 14, 13, 0], "600 K": [16, 16, 15, 0], "900 K": [14, 13, 13, 1]}, "seebeck_coefficient_by_axis_microvolt_per_K": {"best conducting": {"300 K": [3, 4, 5, 10], "600 K": [5, 5, 6, 7], "900 K": [2, 2, 2, 0]}, "second": {"300 K": [-6, -6, -6, -6], "600 K": [-7, -7, -8, -9], "900 K": [-8, -8, -8, -13]}, "third": {"300 K": [-8, -9, -10, -25], "600 K": [-17, -17, -19, -38], "900 K": [-23, -23, -25, -45]}}, "conductivity_over_relaxation_time_1e18_per_ohm_m_s": {"300 K": [88, 88, 88, 93], "600 K": [89, 89, 89, 92], "900 K": [90, 90, 90, 90]}, "conductivity_over_relaxation_time_by_axis_1e18_per_ohm_m_s": {"best conducting": {"300 K": [180, 180, 190, 210], "600 K": [190, 190, 190, 210], "900 K": [200, 200, 200, 200]}, "second": {"300 K": [57, 57, 56, 51], "600 K": [56, 56, 55, 52], "900 K": [55, 55, 54, 52]}, "third": {"300 K": [22, 22, 21, 17], "600 K": [21, 21, 20, 16], "900 K": [19, 19, 19, 16]}}, "undoped_seebeck_coefficient_microvolt_per_K": {"300 K": 1, "600 K": 1, "900 K": -2}, "undoped_seebeck_coefficient_with_scattering_by_density_of_states_microvolt_per_K": {"300 K": 14, "600 K": 16, "900 K": 14}, "undoped_seebeck_coefficient_by_axis_microvolt_per_K": {"best conducting": {"300 K": 3, "600 K": 5, "900 K": 2}, "second": {"300 K": -6, "600 K": -7, "900 K": -8}, "third": {"300 K": -8, "600 K": -17, "900 K": -23}}, "undoped_conductivity_over_relaxation_time_1e18_per_ohm_m_s": {"300 K": 88, "600 K": 89, "900 K": 90}, "undoped_conductivity_over_relaxation_time_by_axis_1e18_per_ohm_m_s": {"best conducting": {"300 K": 180, "600 K": 190, "900 K": 200}, "second": {"300 K": 57, "600 K": 56, "900 K": 55}, "third": {"300 K": 22, "600 K": 21, "900 K": 19}}, "undoped_carriers_of_each_sign_per_cm3": {"300 K": 2.6e+21, "600 K": 2.6e+21, "900 K": 2.6e+21}, "fermi_level_below_the_valence_band_top_eV": {"300 K": [0.72, 0.72, 0.73, 0.83], "600 K": [0.72, 0.72, 0.73, 0.83], "900 K": [0.73, 0.73, 0.74, 0.83]}, "conductivity_mass_in_electron_masses": {"300 K": [1.6, 1.6, 1.6, 1.8], "600 K": [1.6, 1.6, 1.6, 1.8], "900 K": [1.6, 1.6, 1.7, 1.8]}, "seebeck_mass_in_electron_masses": {"300 K": [0.33, 0.33, 0.32, null], "600 K": [0.34, 0.34, 0.32, null], "900 K": [0.34, 0.34, 0.32, 0.15]}, "highest_power_factor_over_relaxation_time_1e10_W_per_m_K2_s": {"300 K": 0.24, "600 K": null}, "doping_at_that_power_factor_per_cm3": {"300 K": 8e+20, "600 K": null}, "seebeck_coefficient_at_that_power_factor_microvolt_per_K": {"300 K": 5, "600 K": null}, "overlap_of_these_bands_eV": 1.23}, "ground_state": {"method": "r²SCAN+rVV10", "program": "dft", "energy_above_hull_meV_per_atom": 127, "magnetic_order": "none"}, "notes_on_the_results": {"notes": ["The bands are r²SCAN's, corrected by a fit to HSE06's own levels at 36 k-points. Near the edges the fit misses a point that is left out of it by about 4 meV, on average.", "The bands have an overlap of 1.23 eV, against an overlap of 1.08 eV in r²SCAN with spin–orbit coupling. A narrow gap or an overlap can change much with the method, and these results with it. HSE06 was made self-consistent on a thin k-mesh, which can widen a narrow gap by about 0.05 eV.", "Within 0.3 eV of their top, the valence bands have maxima at the zone-boundary point k = (0, 0.5, 0) (one valley). Here k is in the reciprocal axes of the conventional cell. Valleys with a barrier of under 15 meV between them count as one. Where two bands cross, the interpolation can make the crossing look like a valley.", "The sums count the calculated bands' states within 1.2 eV of the band edges, with BoltzTraP2's limit on the Fermi function's argument (fd._FD_XMAX) set to 60. For the second set, our script finds the mean squared velocity at each energy in bins of 0.005 meV, on up to eight randomly shifted k-meshes.", "BoltzTraP2 interpolated the bands from 3,948 k-points that symmetry leaves distinct, and misses further points in and around the overlap by about 1 meV. The crystal's lattice planes lie up to 10.4 Å apart, so each k-point near a band edge was put on a line of 16 across the zone, at right angles to those planes. As a check, the sums were repeated with lines of half as many, and with a Fourier series that is smoother from one line to the next, and on a coarser mesh of the interpolated bands, each time with other random shifts. That changes the given tables of Seebeck coefficients and conductivities by 2% or less, with a coefficient's size taken as at least 86 μV/K and at most 500. Any that it changes by over 5%, or doesn't give, is null, as is an axis's coefficient wherever its conductivity is. So is any mass or power factor that rests on one, or itself changes by over 10%, or whose best doping isn't settled.", "If the real crystal has a gap, even HSE06 may leave it too narrow or closed, since the structure was relaxed without one, which can move the bonds that set it.", "The undoped crystal's own electrons and holes change the coefficient by 10 μV/K or more up to 10²¹ per cm³ at 300 K, up to 10²¹ at 600 K and up to 10²¹ at 900 K, and the second set's often at heavier doping and lower temperature too. Those values, of which some even have their sign reversed, hang on the overlap, and on giving electrons and holes the same relaxation time.", "The undoped values hang on the overlap, and the coefficient above all on the assumption that electrons and holes have the same relaxation time. At 900 K the two sets disagree even in its sign, so the bands alone don't settle it.", "The highest power factor is sought among the dopings of 10¹⁷ to 10²¹ per cm³ that give the coefficient the carriers' own sign, and leave the Fermi level within 0.5 eV of the overlap. At 900 K there is no such doping. At 300 K its coefficient is under 100 μV/K in size, so the carriers' own conduction of heat would leave a poor thermoelectric."]}, "run_times": {"this_property": ["r²SCAN single point (10 atoms, 36 k-points): 7 s on 4 vCPUs (AMD EPYC 9R45).", "r²SCAN single point (10 atoms, 294 k-points): 12 s on 16 vCPUs (AMD EPYC).", "r²SCAN single point with band energies (10 atoms, 150 k-points, bands at 190 k-points): 17 s on 16 vCPUs (AMD EPYC).", "r²SCAN+SOC single point with band energies, 15 runs (10 atoms, 168 k-points): from 27 s (bands at 4 k-points) to 2.1 min (bands at 73 k-points) on 16 vCPUs, summing to 14 min.", "Gaussian-process model of a hybrid's correction to the bands, 3 runs: 2 s each on 4 vCPUs (Intel Xeon), summing to 6 s.", "HSE06+SOC single point with band energies, 2 runs (10 atoms, 12 k-points, light settings): 2.4 min (bands at 12 k-points) and 2.7 min (bands at 18 k-points) on 16 vCPUs (AMD EPYC).", "r²SCAN+SOC single point with band energies, 34 runs (10 atoms, 168 k-points): from 47 s to 5.0 min (both of those: bands at 92 k-points) on 16 vCPUs (Intel Xeon), summing to 85 min.", "BoltzTraP2, band interpolation and Boltzmann transport, 3 runs (10 atoms, 11 bands): from 2.8 min (2,784 irreducible k-points) to 4.7 min (3,948 irreducible k-points) on 16 vCPUs, summing to 12 min.", "BoltzTraP2, band interpolation and Boltzmann transport (10 atoms, 11 bands, 3,948 irreducible k-points): 2.0 min on 4 vCPUs (Intel Xeon).", "BoltzTraP2, band interpolation and search for valleys (10 atoms, 11 bands, 823 irreducible k-points): 31 s on 4 vCPUs (AMD EPYC).", "Together these used 31 vCPU-hours."]}}